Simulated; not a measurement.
{"formula": "La2WO6", "space_group": "Pmn2_1", "property": "relaxed structure and formation energy", "method": {"name": "r²SCAN", "program": "dft", "known_error": "On oxides and halides in our tests, it missed measured formation enthalpies by 0.07 eV per atom and volumes by 1% on average. Its competing phases and elements may have used any of our builds. Put on one zero, their energies agreed within 0.13 meV per atom in nine of ten, but about one magnetic run in fifty ended in another state."}, "notes": ["A learned potential took the relaxation's first steps, and DFT finished it. No distortion of lower symmetry was looked for, except any that an order of spins or orbitals brings, so the crystal may be unstable against one.", "The values with spin–orbit coupling rest on a further run, with no atom moved. All the others leave it out.", "The hull is built from a list of measured and predicted phases of these elements, in the same method. Most of those were relaxed by a learned potential and then loosely by DFT, which in a few left the potential's cell as it was.", "In our tests the cohesive energies of 22 transition metals missed by 0.4 eV per atom on average, and a compound carries its elements' errors in proportion.", "A label such as La1 counts that element's sites, in the structure's order.", "The formation energy is relative to double hcp La, bcc W and O₂ molecules.", "A real form can lie above another if it is made at high pressure or temperature. DFT can also misrank two forms, as r²SCAN puts rutile above anatase, and hcp Co above bcc.", "In a wide-gap oxide of Ti, V, Nb, Ta, Mo or W, the gap in r²SCAN is typically 0 to 15% below the measured edge of absorption, by our tests."], "structure": {"cell": {"a": 16.578, "b": 8.89, "c": 5.529}, "sites": [["La", "2a", 0, 0.0371, 0], ["La", "2a", 0, 0.7106, 0.4158], ["La", "4b", 0.1598, 0.0059, 0.5065], ["La", "4b", 0.1811, 0.3411, 0.0371], ["W", "2a", 0, 0.2492, 0.5205], ["W", "4b", 0.1682, 0.7299, 0.989], ["O", "2a", 0, 0.0077, 0.5414], ["O", "2a", 0, 0.4482, 0.5373], ["O", "4b", 0.0794, 0.2117, 0.2743], ["O", "4b", 0.0837, 0.2139, 0.7565], ["O", "4b", 0.0957, 0.874, 0.17], ["O", "4b", 0.0996, 0.7709, 0.7283], ["O", "4b", 0.1108, 0.5828, 0.1494], ["O", "4b", 0.2296, 0.572, 0.8593], ["O", "4b", 0.2416, 0.798, 0.231], ["O", "4b", 0.2449, 0.8608, 0.7701]], "relaxed_in": "r²SCAN", "before_relaxation": {"source": "a measured one from the Crystallography Open Database", "space_group": "Pmn2_1", "cell": {"a": 16.555, "b": 8.886, "c": 5.521}, "sites": [["La", "2a", 0, 0.0402, 0], ["La", "2a", 0, 0.7115, 0.4077], ["La", "4b", 0.1604, 0.0054, 0.5039], ["La", "4b", 0.1808, 0.341, 0.0323], ["W", "2a", 0, 0.2513, 0.5088], ["W", "4b", 0.1679, 0.7309, 0.9784], ["O", "2a", 0, 0.0048, 0.5268], ["O", "2a", 0, 0.4481, 0.5398], ["O", "4b", 0.0795, 0.213, 0.2688], ["O", "4b", 0.0825, 0.2147, 0.7518], ["O", "4b", 0.0959, 0.8754, 0.1655], ["O", "4b", 0.0994, 0.7669, 0.7228], ["O", "4b", 0.1108, 0.5842, 0.1401], ["O", "4b", 0.2295, 0.5709, 0.8549], ["O", "4b", 0.2402, 0.8003, 0.231], ["O", "4b", 0.2461, 0.8596, 0.767]]}}, "values": {"formation_energy_eV_per_atom": -3.267, "energy_above_hull_meV_per_atom": 7, "cohesive_energy_eV_per_atom": 6.92, "band_gap_eV": 3.31, "gap_is_direct": true, "least_direct_gap_eV": 3.31, "density_g_per_cm3": 6.82, "volume_Å3_per_atom": 15.09, "magnetic_order": "none", "formation_energy_with_spin_orbit_eV_per_atom": -3.261, "band_gap_with_spin_orbit_eV": 3.27, "least_direct_gap_with_spin_orbit_eV": 3.27, "dimensions_of_bonding": 3, "is_polar": true, "nearest_neighbours_Å": {"W–O": 1.77, "La–O": 2.35}, "neighbours": {"La1": "8 O (7 at 2.35 to 2.55 and 1 at 3.00 Å) [2 more O at 3.25 Å]", "La2": "8 O at 2.43 to 2.73 Å", "La3": "9 O at 2.37 to 2.75 Å", "La4": "7 O at 2.41 to 2.53 Å", "W1 and W2": "6 O at 1.77 to 2.15 Å [WO₆ octahedron, uneven bonds, angles 79 to 107°]", "O1": "1 W at 2.15 Å and 5 La at 2.55 to 3.00 Å", "O2": "1 W at 1.77 Å and 1 La at 2.43 Å", "O3, O4, O5 and O9": "1 W at 1.91 to 2.02 Å and 3 La at 2.35 to 2.75 Å", "O6, O7 and O8": "1 W at 1.84 to 1.88 Å and 2 La at 2.41 to 2.62 Å", "O10": "1 W at 2.11 Å and 3 La (1 at 2.37, 1 at 2.40 and 1 at 2.53 Å)"}, "shortest_distances_of_other_pairs_Å": {"La–W": 3.25, "La–La": 3.7}, "lowest_mixture_of_other_formulas": [{"formula": "La2W2O9", "space_group": "P2_1/c", "share_of_atoms": 0.578, "formation_energy_eV_per_atom": -3.036, "structure_is_by_analogy": true}, {"formula": "La6WO12", "space_group": "R-3", "share_of_atoms": 0.422, "formation_energy_eV_per_atom": -3.503, "structure_is_from": "the Materials Project"}], "energy_above_that_mixture_meV_per_atom": -33}, "measured": ["Measured at 298 K: a = 16.555 Å, b = 8.886 Å and c = 5.521 Å (Allix et al., Crystal Growth & Design, 2011; COD 4501292). The relaxed volume is 0.3% larger. In the measured cell, the relaxed fractional coordinates put every atom within 0.06 Å of its measured place.", "Measured on La2WO6 (phase not stated): formation enthalpy -2807 kJ/mol.", "Measured: volume 15.04 Å³/atom (298 K, diffraction)."], "notes_on_the_results": {"notes": ["Through its 7 to 9 O, each La shares faces with 0 to 3 La and 0 to 2 W, edges with 0 to 6 La and 0 to 3 W, and corners with 1 to 3 La and 0 to 4 W. Through its 6 O, W1 shares faces with 4 La, and corners with 6 La. Through its 6 O, W2 shares edges with 6 La, and corners with 3 La.", "The crystal lies 7 meV per atom above another structure of this formula, one from the Materials Project in space group P2_12_12_1. That structure has a formation energy of −3.274 eV per atom and 14.9 Å³ per atom, and is listed with 36 atoms in its primitive cell. On its own mesh of k-points, that structure's gap is 3.8 eV in r²SCAN.", "The La₂W₂O₉ in the mixture lies 4 meV per atom below a measured form, which is in space group P-1 (COD 1507758).", "The relaxed crystal is itself among the listed phases, one from the Materials Project, and the Materials Project or the COD lists a sample in its space group.", "No moments survive from a start with parallel spins.", "The band gap is direct, at Γ. The valence bands are as high at a point near k = (0, 0.25, 0), to within 0.01 eV. Here k is in the reciprocal axes of the conventional cell."]}, "run_times": {"relaxation_and_ground_state": ["The learned potential PET-MAD, first guess at the structure, which DFT may not use (54 atoms): 12 s on 4 vCPUs (Intel Xeon).", "r²SCAN single point, 2 runs (54 atoms): 26 s (12 k-points, spin-polarised) and 39 s (60 k-points) on 16 vCPUs (AMD EPYC).", "r²SCAN single point (54 atoms, 8 k-points): 29 s on 4 vCPUs (AMD EPYC).", "r²SCAN relaxation (54 atoms, 12 k-points, 8 steps): 39 s on 16 vCPUs (AMD EPYC).", "r²SCAN single point with band energies, 2 runs (54 atoms, 12 k-points): 27 s (bands at 11 k-points) and 60 s (bands at 37 k-points) on 16 vCPUs (AMD EPYC).", "r²SCAN+SOC single point with band energies (54 atoms, 8 k-points, bands at 13 k-points): 2.0 min on 16 vCPUs (AMD EPYC).", "Together these used 85 vCPU-minutes."]}}